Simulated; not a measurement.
{"formula": "SrCrAtO6", "space_group": "P312", "property": "relaxed structure and formation energy", "method": {"name": "r²SCAN", "program": "our DFT code", "known_error": "On oxides and halides in our tests, it missed measured formation enthalpies by 0.07 eV per atom and volumes by 1% on average."}, "notes": ["DFT took every step of the relaxation. No distortion of lower symmetry was looked for, except any that an order of spins or orbitals brings, so the crystal may be unstable against one.", "The values with spin–orbit coupling rest on a further run, with no atom moved and the spins started along c. All the others leave it out. In our tests on six compounds, our DFT code and VASP differed by 0.01 eV per atom on average in the coupling's effect on the formation energy.", "The hull is built from a list of measured and predicted phases of these elements, in the same method. Most of those were relaxed by a learned potential and then loosely by DFT, which in a few left the potential's cell as it was.", "Our list of phases has no other structure of this formula, so none was compared.", "Nearly all the compounds of At from which the hull is built are copies of like elements' compounds, so a missing competing phase is likelier than usual.", "Spin–orbit coupling, left out unless a result names it, is strong in At. In our r²SCAN tests it raised four astatides' formation energies by 0.2 eV per At atom, lowered KAtF₄'s by as much, and narrowed the astatides' gaps by up to 0.9 eV.", "Astatine has no stable isotope, so this crystal is radioactive.", "Its gap is called direct or indirect in the zone of the magnetic cell, which is twice as large as the crystal's primitive cell and folds its bands.", "r²SCAN can choose the wrong magnetic order, or give one to a crystal that really has none."], "caution": "Some of these results are doubtful; see the notes after them.", "structure": {"cell": {"a": 5.276, "c": 5.386}, "sites": [["Sr", "1a", 0, 0, 0], ["Cr", "1d", "1/3", "2/3", 0.5], ["At", "1f", "2/3", "1/3", 0.5], ["O", "6l", 0.3631, -0.0204, 0.7038]], "relaxed_in": "r²SCAN", "before_relaxation": {"source": "a guess, made by putting other elements into another crystal's structure, with its cell estimated from like compounds, by learned potentials and a fit to DFT's volumes", "space_group": "P312", "cell": {"a": 5.264, "c": 5.189}, "sites": [["Sr", "1a", 0, 0, 0], ["Cr", "1d", "1/3", "2/3", 0.5], ["At", "1f", "2/3", "1/3", 0.5], ["O", "6l", 0.3828, 0.0136, 0.6981]]}}, "values": {"formation_energy_eV_per_atom": -1.61, "energy_above_hull_meV_per_atom": 194, "band_gap_eV": 0.38, "gap_is_direct": false, "least_direct_gap_eV": 0.43, "density_g_per_cm3": 5.7, "volume_Å3_per_atom": 14.42, "magnetic_order": "antiferromagnetic", "kind_of_order_is_decided_in_this_method": false, "net_moment_μB_per_formula_unit": 0.0, "formation_energy_with_spin_orbit_eV_per_atom": -1.532, "band_gap_with_spin_orbit_eV": 0.39, "dimensions_of_bonding": 3, "is_polar": false, "nearest_neighbours_Å": {"Cr–O": 1.92, "At–O": 2.07, "Sr–O": 2.54}, "neighbours": {"Sr": "6 O at 2.54 Å [SrO₆ octahedron, angles 85 to 98°]", "Cr": "6 O at 1.92 Å [CrO₆ octahedron, angles 84 to 95°]", "At": "6 O at 2.07 Å", "O": "1 Cr at 1.92 Å, 1 At at 2.07 Å (Cr–O–At 100°) and 1 Sr at 2.54 Å"}, "lowest_mixture_of_other_formulas": [{"formula": "SrCrO4", "space_group": "P2_1/c", "share_of_atoms": 0.667, "formation_energy_eV_per_atom": -2.553, "structure_is_from": "the Materials Project"}, {"formula": "At2O5", "space_group": "P2_1/c", "share_of_atoms": 0.311, "formation_energy_eV_per_atom": -0.33, "structure_is_by_analogy": true}, {"formula": "At", "share_of_atoms": 0.022}], "energy_above_that_mixture_meV_per_atom": 194}, "notes_on_the_results": {"notes": ["Through its 6 O, Sr shares corners with 6 Cr and 6 At. Through its 6 O, Cr shares edges with 3 At, and corners with 6 Sr. Through its 6 O, At shares edges with 3 Cr, and corners with 6 Sr.", "The formation energy is relative to fcc Sr (ferromagnetic in r²SCAN, unlike the real metal; the moments lower that metal by about 8 meV per Sr atom), antiferromagnetic bcc Cr, solid At₂ (a calculated form, as the solid has never been made) and O₂ molecules.", "The relaxed crystal is itself among the listed phases, one built by analogy with a form of SrCrIO₆.", "The magnetic order is undecided, since the states that were compared may fill their orbitals differently.", "In its magnetic order, a distortion strains the crystal by up to 0.3% and shifts atoms by up to 0.02 Å, which is averaged out in the structure that is given. Before that averaging, Cr has 6 O (4 at 1.91 and 2 at 1.95 Å).", "Spin–orbit coupling changes the gap by at most a third, and on average narrows the direct gaps by under a third of the least one, so the bands are taken not to be inverted by it.", "Without a U, the gap in r²SCAN of a compound with moments on an open d shell can be several times too narrow."]}, "run_times": {"relaxation_and_ground_state": ["Our DFT code, r²SCAN single point, 9 runs: from 8 s (9 atoms, 150 k-points, light settings) to 48 s (9 atoms, 5×5×5 k-mesh, spin-polarised, light settings) on 4 vCPUs (Intel Xeon), summing to 4.5 min.", "Our DFT code, r²SCAN single point, 6 runs (spin-polarised): from 9 s to 57 s (both of those: 18 atoms, 96 k-points, light settings) on 16 vCPUs, summing to 3.2 min.", "Our DFT code, r²SCAN relaxation (9 atoms, 81 k-points, spin-polarised, 12 steps): 3.3 min on 4 vCPUs (Intel Xeon).", "Our DFT code, r²SCAN relaxation, 5 runs: from 51 s (9 atoms, 7×7×7 k-mesh, 11 steps) to 5.8 min (9 atoms, 300 k-points, spin-polarised, 14 steps) on 16 vCPUs, summing to 11 min.", "Our DFT code, r²SCAN single point with band energies, 3 runs (18 atoms, spin-polarised): from 21 s (48 k-points, bands at 15 k-points) to 1.9 min (150 k-points, bands at 154 k-points) on 16 vCPUs (Intel Xeon), summing to 3.4 min.", "Our DFT code, r²SCAN+SOC single point with band energies, 2 runs (18 atoms, 48 k-points): 66 s (bands at 15 k-points) and 3.9 min (with a search for the band edges over many further k-points) on 16 vCPUs (AMD EPYC).", "Together these used 6.6 vCPU-hours."]}}